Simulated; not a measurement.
{"formula": "ZrNi2Ge2", "space_group": "P4/nmm", "property": "Bader charges", "method": {"name": "r²SCAN, with Bader's analysis of the density", "program": "our DFT code", "known_error": "In our tests on over 100 crystals, our DFT code's and VASP's mean charges of an element differed by 0.01 e in the median, and by about 0.3 e at most, in perchlorates, where our DFT code's match a calculation with all the electrons."}, "notes": ["Sites are numbered by element in the order of the structure's list, and are given only where an element's atoms differ by 0.05 e or more.", "A Bader charge is not an oxidation state: in a salt it's usually smaller, and in an alloy it also counts how the atoms share the space.", "Our own script averages the atoms' charges, and gives any maximum of the density on a bond between two like atoms of a non-metal or metalloid to those atoms.", "Electrons between the atoms, as in an electride, count as an atom's unless the density has a maximum there."], "caution": "The crystal's structure or ground state is in some doubt; see the notes after the results.", "structure": {"origin_choice": 2, "cell": {"a": 3.833, "c": 9.93}, "sites": [["Zr", "2c", 0.25, 0.25, 0.2388], ["Ni", "2a", 0.75, 0.25, 0], ["Ni", "2c", 0.25, 0.25, 0.6366], ["Ge", "2b", 0.75, 0.25, 0.5], ["Ge", "2c", 0.25, 0.25, 0.8647]], "relaxed_in": "r²SCAN", "starting_structure": "a calculated one from the Alexandria database"}, "values": {"mean_charges_e": {"Zr": 1.67, "Ni": -0.54, "Ge": -0.3}, "charges_of_unlike_sites_e": {"Ni1": -0.37, "Ni2": -0.71, "Ge1": -0.07, "Ge2": -0.52}, "mean_basin_volumes_Å3": {"Zr": 14.5, "Ni": 13.4, "Ge": 15.8}}, "ground_state": {"method": "r²SCAN", "program": "our DFT code", "energy_above_hull_meV_per_atom": 59, "magnetic_order": "none"}, "notes_on_the_results": {"notes": ["The remaining notes are on the crystal's structure and ground state.", "Another structure of this formula, one built by analogy with a form of ZrNi₂Si₂, in space group I4/mmm, lies 10 meV per atom below the crystal."]}, "run_times": {"this_property": ["Our DFT code, r²SCAN single point with Bader charges (10 atoms, 588 k-points): 56 s on 4 vCPUs (Intel Xeon)."]}}